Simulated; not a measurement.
{"step": "Ru(EtCp)2* + O* → Ru(EtCp)* + cyclo[C(CH2CH3)CHCH(O)CHCH]*", "abbreviations": {"EtCp": "ethylcyclopentadienyl, C7H9"}, "face": "Ru(10-11)", "about": "Part of a network of reactions for the thermal atomic layer deposition of Ru on itself. The slab was cut from the crystal at rev-vdW-DF2's lattice (a = 2.711, c = 4.276 Å), and is 6.5 Å thick, with its lowest 50% of atoms held. In rev-vdW-DF2 its surface energy is 10% above that of the lowest face that was tried, (0001). In rev-vdW-DF2's tests of this slab with Cl, CO and an adatom, a finer k-mesh than the energies' moved an energy of adsorption by up to 0.02 eV (1.0%), a wider cell (where the site was the same) by 0.008 eV (0.4%), and more held layers by 0.09 eV (4.8%), where the percentages are of those energies' mean size.", "method": "Plane-wave PAW DFT in our DFT code. rev-vdW-DF2 made the structures and vibrations, from starts that learned potentials proposed, and r²SCAN+rVV10, optB88-vdW and RPBE are single points on those structures. optB88-vdW is close kin to rev-vdW-DF2, so their agreement shows little, and RPBE has no dispersion, so it binds large fragments too weakly. A star marks what is adsorbed. Each fragment is alone in its cell on a clean face, where a film that grows is crowded and rough. Energies are electronic, with no zero-point energy unless they say so. The slab is Ru96, with its lowest 48 atoms held, in a cell of 1.59 nm² by 27.5 Å, with a dipole correction. Its k-mesh is 2×2 shifted for structures and 2×2 shifted for energies, which are extrapolated from a Gaussian smearing of 0.2 eV. Each energy had a search for lower electronic states. rev-vdW-DF2's also tested for a magnet, and the other methods have spin only where it found one. Wavenumbers are with the slab held still, so by the reduced mass the stretch of a bond to one of its atoms is too low, by up to about half where that atom is much the lighter. Reactants and products are each at their lowest found, and apart, from runs that aren't among those timed here. For a metal complex that any cycle doses, a whole silane, H2, O2, O3 and N2O, that is only among the forms in which it lands from the gas. Atoms count as bonded within 1.22 times the sum of their covalent radii plus 0.1 Å, and hollows of different stacking aren't told apart.", "search": "The learned potential PET-MAD began 64 scans, and refined the lowest. Another learned potential climbed from 32 copies of the lowest tops. DFT tried 4 of the lowest paths, and a lower one may exist. Moves between sites and conformers are taken to be faster than the step. One calculator jumped between all these structures, which is the likely cause of any warning on its trajectory's energy.", "known_errors": ["Against 15 barriers of small molecules on Ru, Rh, Ir and NiAl, derived from measurements (three are those of functionals that match molecular beams, one of them RPBE), the mean absolute error was 0.41 eV (46% of the mean size) in rev-vdW-DF2, 0.50 (55%) in r²SCAN+rVV10, 0.35 (39%) in optB88-vdW and 0.16 (18%) in RPBE. On average rev-vdW-DF2 put the 7 from the gas 0.56 eV (77%) too low, the 5 splittings on the surface 0.29 eV (31%) too low and the 3 recombinations 0.28 eV (22%) too high. In rev-vdW-DF2, 29 differences between them of over 0.2 eV (0.87 on average) were 58% off, and 86% had the right sign. So rev-vdW-DF2 missed our pass mark (0.2 eV and 25%, with differences under 50% off and 85% right in sign). RPBE met it. Trends between faces are barely tested. No measured case had a halogen, a precursor or a large ligand, or was on Mo or a silicide.", "In all 26 whole reactions that were checked against tabulated enthalpies (of metal halides, carbonyls and RuO₄), all four methods put the way from the gaseous precursor to the film too far uphill, by a mean 1.6 to 1.9 eV a molecule (47% to 57% of the mean size). Their spread doesn't show this error, and how it's shared among the steps is unknown.", "A random 162 steps were searched again on PET-MAD alone, about three times as hard and from another seed. In rev-vdW-DF2 its top was over 0.1 eV lower (about 14% of a typical barrier) in 24, and that much higher in 11. Only 10 of the lower ones were converged saddles that lead to the products, and those were at most 0.5 eV lower.", "As a test of the program alone, VASP made r²SCAN+rVV10 single points on the same structures for 1099 steps of smaller fragments without spin. Its barriers differed from our DFT code's by a mean 0.004 eV (0.6% of their mean size), and by at most 0.03."], "outcome": "On the lowest proposed path DFT couldn't converge this step's saddle, so the barrier is only an estimate, which may be too high or too low. The top is no stationary point: DFT relaxed it with its reacting coordinates held where PET-MAD's path was highest, and with springs on any other bond within the adsorbate that was about to part. Its distances from the slab were held too, as a first relaxation slid away from that point or was otherwise unsound. ", "reaction_energy_eV": {"rev-vdW-DF2": -1.79, "r²SCAN+rVV10": -1.88, "optB88-vdW": -1.84, "RPBE": -1.13, "range": "0.75 eV, 45% of their mean size (0.09 eV without RPBE)", "signs": "agree"}, "in_rev-vdW-DF2": {"apart": {"Ru(EtCp)2*": "C to 1 Ru (×2); C to 2 Ru (×2)", "O*": "O to 3 Ru", "Ru(EtCp)*": "Ru to 4 Ru", "cyclo[C(CH2CH3)CHCH(O)CHCH]*": "C to 1 Ru (×4); O to 2 Ru"}, "at_the_top": {"bonds_to_the_slab_Å": {"C26–Ru(s)": [2.23], "C28–Ru(s)": [2.25], "C30–Ru(s)": [2.23], "C32–Ru(s)": [2.35], "O34–Ru(s)": [2.0, 2.02, 2.03]}, "own_bonds_Å": {"C2–C6": 1.54, "Ru1–C9": 2.13, "C6–C9": 1.5, "Ru1–C10": 2.18, "C9–C10": 1.45, "Ru1–C12": 2.21, "C10–C12": 1.43, "Ru1–C14": 2.13, "C12–C14": 1.44, "Ru1–C16": 2.09, "C9–C16": 1.45, "C14–C16": 1.44, "C18–C22": 1.52, "C22–C25": 1.52, "C25–C26": 1.47, "C26–C28": 1.46, "Ru1–C30": 2.32, "C28–C30": 1.47, "Ru1–C32": 2.34, "C25–C32": 1.47, "C30–C32": 1.47}, "bader_charge_e": -0.88, "bader_charges_e": {"Ru1": 0.58, "C2": 0.02, "C6": 0.07, "C9": -0.06, "C10": -0.1, "C12": -0.09, "C14": -0.09, "C16": -0.09, "C18": 0.02, "C22": 0.04, "C25": -0.12, "C26": -0.15, "C28": -0.14, "C30": -0.23, "C32": -0.22, "O34": -0.88}, "work_function_eV": {"clean": 5.2, "with_it": 3.83}, "d_band_centre_of_the_bonded_atoms_when_clean_eV": -1.38, "largest_move_of_a_slab_atom_Å": 0.11}}, "notes": ["Ru(EtCp)2* is taken as it lands from the gas, with no full bond from its Ru to the slab. A form with one may be much lower, and may be the one in which it lands on another face.", "Whatever has over nine atoms other than H is in a wider cell than the rest. Each energy is taken against its own cell's clean slab."], "run_times": ["a search for a fragment's poses with the learned potential PET-MAD (129 atoms): 1,584 s on 16 vCPUs (AMD EPYC).", "a search for a step's saddles with the learned potential PET-MAD (130 atoms): 5,089 s on 16 vCPUs (AMD EPYC).", "rev-vdW-DF2 search for a saddle and its ends in our DFT code, with the learned potential PET-MAD choosing the steps (130 atoms): 21,103 s on 16 vCPUs (Intel Xeon).", "rev-vdW-DF2 relaxation of a slab in our DFT code (96 atoms): 107 s on 16 vCPUs (Intel Xeon).", "rev-vdW-DF2 single point on a slab in our DFT code, with a search for lower electronic states, 3 runs (96 to 130 atoms): 41 to 2,396 s each on 16 vCPUs (AMD EPYC, Intel Xeon).", "r²SCAN+rVV10 single point on a slab in our DFT code, with a search for lower electronic states, 2 runs (96 to 130 atoms): 284 to 868 s each on 16 vCPUs (AMD EPYC, Intel Xeon).", "optB88-vdW single point on a slab in our DFT code, with a search for lower electronic states, 2 runs (96 to 130 atoms): 58 to 89 s each on 16 vCPUs (AMD EPYC).", "RPBE single point on a slab in our DFT code, with a search for lower electronic states, 2 runs (96 to 130 atoms): 48 to 71 s each on 16 vCPUs (AMD EPYC, Intel Xeon).", "searches for saddles and their ends with a learned potential, and not DFT (130 atoms): 28 s on one shared H100.", "rev-vdW-DF2 relaxation of a held top in our DFT code, with the learned potential PET-MAD choosing the steps (130 atoms): 245 s on 16 vCPUs (Intel Xeon).", "rev-vdW-DF2 force constants of an adsorbate by finite differences in our DFT code, 6 runs (130 atoms): 1,021 to 2,863 s each on 16 vCPUs (AMD EPYC, Intel Xeon)."]}